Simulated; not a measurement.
{"formula": "SrCuPdF6", "space_group": "P312", "property": "band gap", "method": {"name": "HSE06, without phonons or spin–orbit coupling", "program": "dft", "known_error": "In our tests on 44 magnetic insulators of 3d metals, HSE06 missed the measured gap, mostly an edge of absorption, by 0.7 eV on average, and was usually too wide."}, "notes": ["Whether the gap is direct is judged in the zone of the magnetic cell, which is twice as large as the crystal's primitive cell and folds its bands.", "Excitations within a partly filled d shell can absorb light far below this gap.", "The remaining notes are on the crystal's structure and ground state.", "r²SCAN can choose the wrong magnetic order, or give one to a crystal that really has none."], "caution": "The crystal's structure or ground state is in some doubt; see the notes after the results.", "structure": {"cell": {"a": 5.489, "c": 5.177}, "sites": [["Sr", "1a", 0, 0, 0], ["Cu", "1d", "1/3", "2/3", 0.5], ["Pd", "1f", "2/3", "1/3", 0.5], ["F", "6l", 0.0204, 0.3657, 0.282]], "relaxed_in": "r²SCAN", "starting_structure": "a calculated one from the Alexandria database"}, "values": {"band_gap_eV": 4.12, "gap_type": "indirect, but nearly direct", "least_direct_gap_eV": 4.14}, "ground_state": {"method": "r²SCAN", "program": "dft", "energy_above_hull_meV_per_atom": 66, "band_gap_eV": 1.16, "magnetic_order": "antiferromagnetic"}, "notes_on_the_results": {"notes": ["The remaining notes are on the crystal's structure and ground state.", "In its magnetic order, a distortion strains the crystal by up to 2.3% and shifts atoms by up to 0.09 Å, which is averaged out in the structure that is given."]}, "run_times": {"this_property": ["HSE06 single point with band energies (18 atoms, 30 k-points, bands at 4 k-points, spin-polarised): 55 s on 16 vCPUs (AMD EPYC)."]}}